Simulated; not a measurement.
{"formula": "CaCoGa", "space_group": "P4/nmm", "property": "altermagnetism and spin splitting", "method": {"name": "r²SCAN", "program": "dft", "known_error": "Its classing of a given order agreed with a second analysis for all 137 antiferromagnets in our tests, so it is as sure as the calculated order and structure."}, "notes": ["In the calculated order, spins are opposed in all of the Co–Co pairs at 3.04 Å and in none at 4.29 Å. The real crystal's pattern can be another.", "The remaining notes are on the crystal's structure and ground state.", "r²SCAN puts the magnetic metals Cr, Fe and Co too low in energy beside many of their compounds, so one that has been made can seem unstable, most of all where that element is among its competing phases.", "r²SCAN can give a metal moments that are too large, or that the real one lacks, and can choose the wrong order."], "values": {"is_altermagnet": false, "largest_spin_moment_within_a_sphere_μB": 1.47}, "structure": {"origin_choice": 2, "cell": {"a": 4.295, "c": 6.547}, "sites": [["Ca", "2c", 0.25, 0.25, 0.3182], ["Co", "2a", 0.75, 0.25, 0], ["Ga", "2c", 0.25, 0.25, 0.8243]], "relaxed_in": "r²SCAN", "starting_structure": "a calculated one from the Alexandria database"}, "ground_state": {"method": "r²SCAN", "program": "dft", "energy_above_hull_meV_per_atom": 75, "magnetic_order": "antiferromagnetic"}, "notes_on_the_results": {"notes": ["It isn't an altermagnet, since a translation takes one spin's atoms to the other's, which makes the two spins' bands the same at every k-point. None of the orders that were searched is one."]}}